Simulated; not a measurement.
{"formula": "Cu2MoO4", "space_group": "Fd-3m", "property": "effective masses", "method": {"name": "r²SCAN without spin–orbit coupling or phonons, as the bare bands' conductivity masses, averaged over each edge's carriers at 300 K", "program": "The DFT code and BoltzTraP2 26.3.1"}, "notes": ["The distance to the next band is the least at one k-point, among the states within 0.1 eV of the edge.", "The remaining notes are on the crystal's structure and ground state.", "r²SCAN binds monovalent Cu in oxides too weakly against divalent Cu and the metal, by about 0.1 eV for each Cu atom in our test against measurement. So it makes Cu₂O unstable against CuO and Cu, though the real one is stable.", "r²SCAN puts Cu's and Ag's filled d levels too high, so such a compound's gap is typically 0.8 to 1.5 eV too narrow, and can close."], "caution": "Some of these results are doubtful; see the notes after them.", "values": {"electron_mass_mₑ": 2.0, "electron_density_of_states_mass_mₑ": 3.7, "effective_density_of_conduction_states_at_300_K_per_cm3": 1.8e+20, "conduction_bottom_at": "Γ", "distance_to_the_next_conduction_band_eV": 0.0, "hole_mass_mₑ": 4.4, "hole_density_of_states_mass_mₑ": 10, "effective_density_of_valence_states_at_300_K_per_cm3": 8.1e+20, "valence_top_at": "Γ", "distance_to_the_next_valence_band_eV": 0.0}, "structure": {"origin_choice": 2, "cell": {"a": 8.577}, "sites": [["Cu", "16c", 0, 0, 0], ["Mo", "8b", 0.375, 0.375, 0.375], ["O", "32e", 0.2531, 0.2531, 0.2531]], "relaxed_in": "r²SCAN", "starting_structure": "a calculated one from the Open Quantum Materials Database"}, "ground_state": {"method": "r²SCAN", "program": "dft", "energy_above_hull_meV_per_atom": 104, "magnetic_order": "none"}, "notes_on_the_results": {"notes": ["Two bands meet at the conduction bottom.", "Three bands meet at the valence top.", "The gap of these bands, 1.03 eV, is well under HSE06's with spin–orbit coupling, 1.96, so their edges may be other states than the real ones, or have other shapes."], "on_the_method": {"known_error": "We have no test on bands as narrow as its holes', whose masses depend strongly on the functional, and whose real carriers often hop as small polarons."}}, "run_times": {"this_property": ["r²SCAN single point with band energies (14 atoms, 4×4×4 k-mesh, bands at 20 k-points): 8 s on 4 vCPUs (AMD EPYC).", "r²SCAN single point with band energies, 4 runs (14 atoms, 4×4×4 k-mesh): from 5 s (bands at 112 k-points) to 13 s (bands at 320 k-points) on 16 vCPUs (AMD EPYC), summing to 39 s.", "BoltzTraP2, band interpolation and Boltzmann transport (14 atoms, 9 bands, 231 irreducible k-points): 9 s on 4 vCPUs (AMD EPYC).", "Together these used 12 vCPU-minutes."]}}